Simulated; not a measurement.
{"material": "amorphous Al₀.₇Si₀.₃O₀.₃₇N₀.₈₆ on 4H-SiC", "family": "amorphous insulators on GaN and silicon carbide", "design": {"channel": "4H-SiC", "host": "Al", "guest": "Si", "share": 0.3, "nitrogen": 0.7}, "what": "one periodic stack of amorphous Al₀.₇Si₀.₃O₀.₃₇N₀.₈₆ and 4H-SiC(0001), with two interfaces", "formula": "Al42C120H24N58O24Si138", "method": "Quenched from the melt with the learned potential PET-MAD, and partly relaxed in r²SCAN with the channel's inner planes held. The barriers use this stack's line-up, HSE06 edges for the channel, and dielectric-dependent PBE0 edges for the vibrating glass. The channel is two mirrored halves, whose backs are capped with hydrogen and face each other across a gap.", "check_against_measurements": {"summary": "Barriers for holes were compared with 18 photoemission values from three groups, mostly of simple oxides on GaN. A change of insulator within one group's values was 0.63 eV off, against 1.03 eV for predicting no change, but among the metal oxides alone it was hardly better than predicting no change. Barriers for electrons failed the same check (1.6 eV off, no better than no change), and oxynitrides, the interface's own dipole and the other properties are unchecked.", "properties": {"barrier for holes": {"bar": "missed, with an error in a change of 0.63 eV, where 0.5 was allowed and predicting no change gives 1.03", "least_change_taken_as_resolved": "0.65 eV"}}, "failed": {"barrier for electrons": "an error in a change of 1.63 eV, against a bar of 0.50 and 1.60 for predicting no change"}}, "known_limit": "Against 12 measured cases on GaN and SiC, ten of this method's conduction edges were within about 0.8 eV, as often high as low. MgO's was about 3 eV too low, and that of an oxide of Al and Ti 1.5 eV too high. So a change in the barrier for electrons between insulators was no better than predicting none.", "caveats": ["By our own rule, a cell is partly crystallised if its cations' strongest Bragg peak is over half a perfect crystal's. Glassy ones have 0.15 to 0.4 of it, and some lie between.", "The hybrid's gaps of these glasses can miss those of real films by about 2 eV either way. Silica's is 9.9 eV against a measured 8.9 (Afanas'ev and Stesmans, 2000), and MgO's barriers on GaN are 2.3 eV for holes and 0.1 for electrons, against a measured 1.2 and 2.8 (Supardan and colleagues, 2019)."], "quench_ps": 13.8, "partly_crystallised": false, "strongest_bragg_peak_of_the_cations": 0.331, "barriers_ev": {"electrons": 1.056, "holes": 0.612}, "r2scan_gap_at_one_k_point_ev": 2.233, "largest_force_left_ev_angstrom": 0.112, "structure_from_learned_potential": {"lattice_angstrom": [[9.228, 5.328, 0.0], [-9.228, 5.328, 0.0], [0.0, 0.0, 47.068]], "sites_fractional": [["Si", 0.004, 0.5041, 0.5818], ["Si", 0.1624, 0.8296, 0.5841], ["Si", 0.9975, 0.9979, 0.583], ["Si", 0.1684, 0.3315, 0.5847], ["Si", 0.3418, 0.6669, 0.5819], ["Si", 0.3307, 0.1632, 0.583], ["Si", 0.5044, 0.4999, 0.5821], ["Si", 0.6665, 0.8356, 0.5808], ["Si", 0.4993, 0.0038, 0.5846], ["Si", 0.6679, 0.3358, 0.5816], ["Si", 0.8329, 0.6644, 0.5819], ["Si", 0.8287, 0.1671, 0.5811], ["C", 0.1721, 0.6698, 0.5696], ["C", 0.3298, 0.9956, 0.5703], ["C", 0.1644, 0.1652, 0.5695], ["C", 0.3347, 0.4963, 0.5692], ["C", 0.5023, 0.8387, 0.5688], ["C", 0.4997, 0.3326, 0.5688], ["C", 0.6673, 0.6681, 0.5688], ["C", 0.8331, 0.0016, 0.5687], ["C", 0.6638, 0.1674, 0.5686], ["C", 0.8348, 0.5009, 0.5682], ["C", 0.9996, 0.8319, 0.5693], ["C", 0.0012, 0.3333, 0.5698], ["Si", 0.1679, 0.668, 0.5291], ["Si", 0.3323, 0.9986, 0.5295], ["Si", 0.1662, 0.1667, 0.5293], ["Si", 0.3332, 0.4984, 0.529], ["Si", 0.5003, 0.835, 0.5288], ["Si", 0.4996, 0.3332, 0.5288], ["Si", 0.6664, 0.6666, 0.5285], ["Si", 0.8335, 0.0005, 0.5285], ["Si", 0.6657, 0.1666, 0.5287], ["Si", 0.8335, 0.5001, 0.5285], ["Si", 0.0005, 0.8332, 0.529], ["Si", 0.0007, 0.3332, 0.5292], ["C", 0.1667, 0.5, 0.5155], ["C", 0.3333, 0.8333, 0.5155], ["C", 0.1667, 1.0, 0.5155], ["C", 0.3333, 0.3333, 0.5155], ["C", 0.5, 0.6667, 0.5155], ["C", 0.5, 0.1667, 0.5155], ["C", 0.6667, 0.5, 0.5155], ["C", 0.8333, 0.8333, 0.5155], ["C", 0.6667, 1.0, 0.5155], ["C", 0.8333, 0.3333, 0.5155], ["C", 0.0, 0.6667, 0.5155], ["C", 0.0, 0.1667, 0.5155], ["Si", 0.1667, 0.5, 0.4752], ["Si", 0.3333, 0.8333, 0.4752], ["Si", 0.1667, 1.0, 0.4752], ["Si", 0.3333, 0.3333, 0.4752], ["Si", 0.5, 0.6667, 0.4752], ["Si", 0.5, 0.1667, 0.4752], ["Si", 0.6667, 0.5, 0.4752], ["Si", 0.8333, 0.8333, 0.4752], ["Si", 0.6667, 1.0, 0.4752], ["Si", 0.8333, 0.3333, 0.4752], ["Si", 0.0, 0.6667, 0.4752], ["Si", 0.0, 0.1667, 0.4752], ["C", 0.1667, 0.6667, 0.4618], ["C", 0.3333, 0.0, 0.4618], ["C", 0.1667, 0.1667, 0.4618], ["C", 0.3333, 0.5, 0.4618], ["C", 0.5, 0.8333, 0.4618], ["C", 0.5, 0.3333, 0.4618], ["C", 0.6667, 0.6667, 0.4618], ["C", 0.8333, 0.0, 0.4618], ["C", 0.6667, 0.1667, 0.4618], ["C", 0.8333, 0.5, 0.4618], ["C", 0.0, 0.8333, 0.4618], ["C", 0.0, 0.3333, 0.4618], ["Si", 0.1667, 0.6667, 0.4217], ["Si", 0.3333, 0.0, 0.4217], ["Si", 0.1667, 0.1667, 0.4217], ["Si", 0.3333, 0.5, 0.4217], ["Si", 0.5, 0.8333, 0.4217], ["Si", 0.5, 0.3333, 0.4217], ["Si", 0.6667, 0.6667, 0.4217], ["Si", 0.8333, 0.0, 0.4217], ["Si", 0.6667, 0.1667, 0.4217], ["Si", 0.8333, 0.5, 0.4217], ["Si", 0.0, 0.8333, 0.4217], ["Si", 0.0, 0.3333, 0.4217], ["C", 1.0, 0.5, 0.4085], ["C", 0.1667, 0.8333, 0.4085], ["C", 0.0, 0.0, 0.4085], ["C", 0.1667, 0.3333, 0.4085], ["C", 0.3333, 0.6667, 0.4085], ["C", 0.3333, 0.1667, 0.4085], ["C", 0.5, 0.5, 0.4085], ["C", 0.6667, 0.8333, 0.4085], ["C", 0.5, 1.0, 0.4085], ["C", 0.6667, 0.3333, 0.4085], ["C", 0.8333, 0.6667, 0.4085], ["C", 0.8333, 0.1667, 0.4085], ["Si", 1.0, 0.5, 0.3683], ["Si", 0.1667, 0.8333, 0.3683], ["Si", 0.0, 0.0, 0.3683], ["Si", 0.1667, 0.3333, 0.3683], ["Si", 0.3333, 0.6667, 0.3683], ["Si", 0.3333, 0.1667, 0.3683], ["Si", 0.5, 0.5, 0.3683], ["Si", 0.6667, 0.8333, 0.3683], ["Si", 0.5, 1.0, 0.3683], ["Si", 0.6667, 0.3333, 0.3683], ["Si", 0.8333, 0.6667, 0.3683], ["Si", 0.8333, 0.1667, 0.3683], ["C", 0.1667, 0.6667, 0.3549], ["C", 0.3333, 0.0, 0.3549], ["C", 0.1667, 0.1667, 0.3549], ["C", 0.3333, 0.5, 0.3549], ["C", 0.5, 0.8333, 0.3549], ["C", 0.5, 0.3333, 0.3549], ["C", 0.6667, 0.6667, 0.3549], ["C", 0.8333, 0.0, 0.3549], ["C", 0.6667, 0.1667, 0.3549], ["C", 0.8333, 0.5, 0.3549], ["C", 0.0, 0.8333, 0.3549], ["C", 0.0, 0.3333, 0.3549], ["H", 0.1667, 0.6667, 0.3321], ["H", 0.3333, 0.0, 0.3321], ["H", 0.1667, 0.1667, 0.3321], ["H", 0.3333, 0.5, 0.3321], ["H", 0.5, 0.8333, 0.3321], ["H", 0.5, 0.3333, 0.3321], ["H", 0.6667, 0.6667, 0.3321], ["H", 0.8333, 0.0, 0.3321], ["H", 0.6667, 0.1667, 0.3321], ["H", 0.8333, 0.5, 0.3321], ["H", 0.0, 0.8333, 0.3321], ["H", 0.0, 0.3333, 0.3321], ["Si", 0.9974, 0.503, 0.0003], ["Si", 0.168, 0.8341, 0.9993], ["Si", 0.0084, 0.0078, 0.998], ["Si", 0.1672, 0.3387, 0.002], ["Si", 0.3293, 0.6639, 0.9985], ["Si", 0.3335, 0.1707, 0.9988], ["Si", 0.4981, 0.5049, 0.0004], ["Si", 0.6681, 0.8371, 0.9998], ["Si", 0.5026, 0.0041, 0.0005], ["Si", 0.6616, 0.3321, 0.9993], ["Si", 0.8267, 0.6712, 0.9981], ["Si", 0.8362, 0.1707, 0.0008], ["C", 0.1663, 0.6668, 0.0131], ["C", 0.3351, 0.004, 0.0128], ["C", 0.1682, 0.1697, 0.0137], ["C", 0.3348, 0.505, 0.0141], ["C", 0.4982, 0.8337, 0.0122], ["C", 0.4986, 0.3374, 0.0124], ["C", 0.6645, 0.67, 0.0135], ["C", 0.8374, 0.0015, 0.0127], ["C", 0.6665, 0.1694, 0.014], ["C", 0.8298, 0.5033, 0.0121], ["C", 0.9989, 0.8358, 0.0114], ["C", 0.9998, 0.3388, 0.0141], ["Si", 0.1669, 0.6665, 0.0533], ["Si", 0.3337, 0.001, 0.0532], ["Si", 0.1666, 0.1663, 0.0535], ["Si", 0.3339, 0.5014, 0.0539], ["Si", 0.4994, 0.833, 0.0531], ["Si", 0.4995, 0.3338, 0.0532], ["Si", 0.6666, 0.6673, 0.0536], ["Si", 0.8346, 0.9999, 0.0531], ["Si", 0.6665, 0.1672, 0.0537], ["Si", 0.8326, 0.5007, 0.053], ["Si", 0.9994, 0.834, 0.0526], ["Si", 0.9998, 0.3345, 0.0538], ["C", 0.1667, 0.5, 0.0668], ["C", 0.3333, 0.8333, 0.0668], ["C", 0.1667, 1.0, 0.0668], ["C", 0.3333, 0.3333, 0.0668], ["C", 0.5, 0.6667, 0.0668], ["C", 0.5, 0.1667, 0.0668], ["C", 0.6667, 0.5, 0.0668], ["C", 0.8333, 0.8333, 0.0668], ["C", 0.6667, 1.0, 0.0668], ["C", 0.8333, 0.3333, 0.0668], ["C", 0.0, 0.6667, 0.0668], ["C", 0.0, 0.1667, 0.0668], ["Si", 0.1667, 0.5, 0.107], ["Si", 0.3333, 0.8333, 0.107], ["Si", 0.1667, 1.0, 0.107], ["Si", 0.3333, 0.3333, 0.107], ["Si", 0.5, 0.6667, 0.107], ["Si", 0.5, 0.1667, 0.107], ["Si", 0.6667, 0.5, 0.107], ["Si", 0.8333, 0.8333, 0.107], ["Si", 0.6667, 1.0, 0.107], ["Si", 0.8333, 0.3333, 0.107], ["Si", 0.0, 0.6667, 0.107], ["Si", 0.0, 0.1667, 0.107], ["C", 0.1667, 0.6667, 0.1204], ["C", 0.3333, 0.0, 0.1204], ["C", 0.1667, 0.1667, 0.1204], ["C", 0.3333, 0.5, 0.1204], ["C", 0.5, 0.8333, 0.1204], ["C", 0.5, 0.3333, 0.1204], ["C", 0.6667, 0.6667, 0.1204], ["C", 0.8333, 0.0, 0.1204], ["C", 0.6667, 0.1667, 0.1204], ["C", 0.8333, 0.5, 0.1204], ["C", 0.0, 0.8333, 0.1204], ["C", 0.0, 0.3333, 0.1204], ["Si", 0.1667, 0.6667, 0.1605], ["Si", 0.3333, 0.0, 0.1605], ["Si", 0.1667, 0.1667, 0.1605], ["Si", 0.3333, 0.5, 0.1605], ["Si", 0.5, 0.8333, 0.1605], ["Si", 0.5, 0.3333, 0.1605], ["Si", 0.6667, 0.6667, 0.1605], ["Si", 0.8333, 0.0, 0.1605], ["Si", 0.6667, 0.1667, 0.1605], ["Si", 0.8333, 0.5, 0.1605], ["Si", 0.0, 0.8333, 0.1605], ["Si", 0.0, 0.3333, 0.1605], ["C", 1.0, 0.5, 0.1737], ["C", 0.1667, 0.8333, 0.1737], ["C", 0.0, 0.0, 0.1737], ["C", 0.1667, 0.3333, 0.1737], ["C", 0.3333, 0.6667, 0.1737], ["C", 0.3333, 0.1667, 0.1737], ["C", 0.5, 0.5, 0.1737], ["C", 0.6667, 0.8333, 0.1737], ["C", 0.5, 1.0, 0.1737], ["C", 0.6667, 0.3333, 0.1737], ["C", 0.8333, 0.6667, 0.1737], ["C", 0.8333, 0.1667, 0.1737], ["Si", 1.0, 0.5, 0.214], ["Si", 0.1667, 0.8333, 0.214], ["Si", 0.0, 0.0, 0.214], ["Si", 0.1667, 0.3333, 0.214], ["Si", 0.3333, 0.6667, 0.214], ["Si", 0.3333, 0.1667, 0.214], ["Si", 0.5, 0.5, 0.214], ["Si", 0.6667, 0.8333, 0.214], ["Si", 0.5, 1.0, 0.214], ["Si", 0.6667, 0.3333, 0.214], ["Si", 0.8333, 0.6667, 0.214], ["Si", 0.8333, 0.1667, 0.214], ["C", 0.1667, 0.6667, 0.2274], ["C", 0.3333, 0.0, 0.2274], ["C", 0.1667, 0.1667, 0.2274], ["C", 0.3333, 0.5, 0.2274], ["C", 0.5, 0.8333, 0.2274], ["C", 0.5, 0.3333, 0.2274], ["C", 0.6667, 0.6667, 0.2274], ["C", 0.8333, 0.0, 0.2274], ["C", 0.6667, 0.1667, 0.2274], ["C", 0.8333, 0.5, 0.2274], ["C", 0.0, 0.8333, 0.2274], ["C", 0.0, 0.3333, 0.2274], ["H", 0.1667, 0.6667, 0.2501], ["H", 0.3333, 0.0, 0.2501], ["H", 0.1667, 0.1667, 0.2501], ["H", 0.3333, 0.5, 0.2501], ["H", 0.5, 0.8333, 0.2501], ["H", 0.5, 0.3333, 0.2501], ["H", 0.6667, 0.6667, 0.2501], ["H", 0.8333, 0.0, 0.2501], ["H", 0.6667, 0.1667, 0.2501], ["H", 0.8333, 0.5, 0.2501], ["H", 0.0, 0.8333, 0.2501], ["H", 0.0, 0.3333, 0.2501], ["Si", 0.5957, 0.1183, 0.7393], ["Al", 0.9136, 0.8168, 0.8442], ["N", 0.5779, 0.6558, 0.9129], ["N", 0.4308, 0.6299, 0.865], ["Al", 0.4903, 0.835, 0.9485], ["Al", 0.3361, 0.0203, 0.6382], ["O", 0.4315, 0.0585, 0.8169], ["N", 0.2675, 0.2139, 0.7249], ["O", 0.3066, 0.75, 0.7658], ["Al", 0.0417, 0.5122, 0.7988], ["N", 0.6388, 0.1851, 0.9122], ["Si", 0.7982, 0.1579, 0.7899], ["N", 0.8802, 0.0983, 0.768], ["N", 0.6348, 0.1377, 0.7764], ["N", 0.9067, 0.9244, 0.7221], ["N", 0.6905, 0.505, 0.6718], ["Al", 0.657, 0.0328, 0.8989], ["Al", 0.5181, 0.5119, 0.6851], ["Si", 0.2573, 0.8525, 0.7499], ["N", 0.929, 0.8118, 0.6693], ["O", 0.4246, 0.8533, 0.6912], ["N", 0.1704, 0.3317, 0.6224], ["N", 0.5107, 0.3453, 0.8982], ["Al", 0.5445, 0.9818, 0.8115], ["Al", 0.5447, 0.6648, 0.8299], ["N", 0.8165, 0.1659, 0.6187], ["Al", 0.5352, 0.2222, 0.7959], ["Al", 0.1933, 0.9808, 0.9449], ["Si", 0.2613, 0.1624, 0.6886], ["O", 0.99, 0.5218, 0.9643], ["Si", 0.1852, 0.2142, 0.9489], ["O", 0.667, 0.8373, 0.6171], ["O", 0.5226, 0.006, 0.9645], ["Al", 0.3382, 0.6599, 0.6831], ["Al", 0.9955, 0.3359, 0.6298], ["Si", 0.2743, 0.3987, 0.7266], ["Si", 0.6499, 0.6715, 0.947], ["N", 0.0328, 0.0341, 0.9585], ["N", 0.6163, 0.2871, 0.7273], ["Si", 0.0266, 0.46, 0.6904], ["Si", 0.7301, 0.5, 0.836], ["Al", 0.5207, 0.6781, 0.6342], ["Al", 0.1548, 0.6686, 0.9459], ["Si", 0.0948, 0.6453, 0.6412], ["Al", 0.4672, 0.3114, 0.7374], ["O", 0.4627, 0.4776, 0.7225], ["O", 0.7367, 0.8045, 0.8299], ["N", 0.682, 0.204, 0.6689], ["N", 0.5062, 0.0303, 0.6214], ["Al", 0.1527, 0.305, 0.6686], ["O", 0.8035, 0.0368, 0.9149], ["N", 0.0182, 0.5079, 0.6174], ["Al", 0.6955, 0.18, 0.9491], ["Al", 0.1156, 0.0924, 0.8301], ["O", 0.6037, 0.5356, 0.8484], ["N", 0.1332, 0.9034, 0.7647], ["O", 0.3105, 0.8587, 0.8598], ["Al", 0.8146, 0.173, 0.6889], ["Si", 0.9318, 0.9624, 0.6871], ["N", 0.1375, 0.6932, 0.9081], ["N", 0.4726, 0.8586, 0.9105], ["N", 0.4098, 0.0076, 0.7358], ["Al", 0.3071, 0.2006, 0.8906], ["N", 0.4188, 0.2651, 0.7746], ["N", 0.6656, 0.8317, 0.9616], ["O", 0.1538, 0.5913, 0.8267], ["N", 0.2242, 0.4074, 0.7597], ["N", 0.0907, 0.9008, 0.8238], ["Al", 0.7726, 0.9515, 0.744], ["Al", 0.2765, 0.9882, 0.8411], ["O", 0.8585, 0.6502, 0.8218], ["N", 0.9765, 0.5945, 0.7745], ["O", 0.4987, 0.5274, 0.9637], ["N", 0.5203, 0.6837, 0.674], ["Al", 0.224, 0.1099, 0.7667], ["O", 0.7948, 0.4532, 0.8631], ["O", 0.9423, 0.0211, 0.8473], ["Al", 0.8848, 0.5095, 0.7412], ["N", 0.6757, 0.3432, 0.6188], ["N", 0.8293, 0.6569, 0.6192], ["N", 0.6596, 0.3234, 0.9623], ["N", 0.9651, 0.9684, 0.6188], ["N", 0.1725, 0.8083, 0.7166], ["Si", 0.662, 0.1843, 0.6339], ["N", 0.3519, 0.3377, 0.6713], ["Al", 0.3358, 0.3749, 0.7878], ["N", 0.2653, 0.1452, 0.8544], ["N", 0.8608, 0.6387, 0.7205], ["Si", 0.333, 0.9371, 0.7025], ["Al", 0.0207, 0.7643, 0.7949], ["Al", 0.6119, 0.8924, 0.6912], ["Al", 0.8508, 0.0203, 0.9481], ["Al", 0.3017, 0.8671, 0.8984], ["N", 0.3046, 0.0395, 0.9121], ["O", 0.2389, 0.6641, 0.6554], ["N", 0.1355, 0.8196, 0.6245], ["N", 0.3223, 0.1703, 0.9617], ["O", 0.4525, 0.5562, 0.7983], ["N", 0.4667, 0.7893, 0.8153], ["N", 0.3267, 0.1616, 0.6186], ["N", 0.9871, 0.316, 0.6684], ["Al", 0.6893, 0.3572, 0.8934], ["Al", 0.7081, 0.347, 0.6932], ["O", 0.3798, 0.6695, 0.6148], ["N", 0.1731, 0.8282, 0.9638], ["N", 0.9873, 0.5841, 0.6716], ["Si", 0.9665, 0.8231, 0.6335], ["N", 0.182, 0.3493, 0.9667], ["Si", 0.5365, 0.7663, 0.8893], ["Al", 0.3199, 0.7067, 0.8426], ["Si", 0.8734, 0.6437, 0.685], ["N", 0.6902, 0.0469, 0.7193], ["N", 0.7914, 0.6542, 0.9611], ["N", 0.7941, 0.9913, 0.6722], ["Al", 0.9622, 0.6375, 0.8924], ["Al", 0.0081, 0.8251, 0.7303], ["Al", 0.4742, 0.21, 0.9301], ["O", 0.6636, 0.372, 0.8136], ["N", 0.3258, 0.0489, 0.6776], ["Al", 0.0559, 0.2517, 0.775], ["O", 0.829, 0.4997, 0.9145], ["N", 0.8902, 0.3825, 0.7143], ["O", 0.6054, 0.8086, 0.7572], ["N", 0.8372, 0.1651, 0.9655], ["Al", 0.4507, 0.7197, 0.7783], ["N", 0.0909, 0.1143, 0.6777], ["O", 0.9172, 0.7546, 0.8775], ["Al", 0.8159, 0.5006, 0.951], ["Al", 0.3234, 0.4797, 0.9431], ["Si", 0.7686, 0.9658, 0.8424], ["N", 0.3244, 0.6582, 0.9598], ["Al", 0.515, 0.5111, 0.8836], ["N", 0.1628, 0.1953, 0.7965], ["Al", 0.3436, 0.3261, 0.6321], ["Si", 0.6859, 0.4974, 0.6336], ["N", 0.2112, 0.4791, 0.7002], ["N", 0.7361, 0.076, 0.8217], ["Al", 0.8189, 0.9986, 0.6333], ["N", 0.2495, 0.3016, 0.9174], ["N", 0.5235, 0.5035, 0.621], ["O", 0.9529, 0.3241, 0.7951], ["N", 0.6507, 0.9184, 0.8695]]}, "structure_after_r2scan": {"lattice_angstrom": [[9.228, 5.328, 0.0], [-9.228, 5.328, 0.0], [0.0, 0.0, 47.068]], "sites_fractional": [["Si", 0.0029, 0.4998, 0.5819], ["Si", 0.162, 0.8256, 0.584], ["Si", 0.9973, 0.9941, 0.5831], ["Si", 0.1685, 0.3287, 0.5844], ["Si", 0.3411, 0.6641, 0.582], ["Si", 0.3299, 0.1593, 0.583], ["Si", 0.5033, 0.4963, 0.5821], ["Si", 0.6653, 0.8317, 0.581], ["Si", 0.499, 0.0003, 0.5844], ["Si", 0.6672, 0.332, 0.5816], ["Si", 0.8317, 0.6607, 0.5819], ["Si", 0.8284, 0.1634, 0.5811], ["C", 0.1713, 0.6661, 0.5697], ["C", 0.3295, 0.9925, 0.5702], ["C", 0.1642, 0.162, 0.5694], ["C", 0.3343, 0.4944, 0.5692], ["C", 0.5017, 0.8355, 0.5688], ["C", 0.499, 0.3294, 0.5688], ["C", 0.6666, 0.6651, 0.5689], ["C", 0.8327, 0.9981, 0.5689], ["C", 0.6639, 0.1644, 0.5686], ["C", 0.8342, 0.4978, 0.5682], ["C", 0.9993, 0.8285, 0.5694], ["C", 0.0003, 0.3299, 0.5696], ["Si", 0.168, 0.6675, 0.5291], ["Si", 0.3322, 0.9978, 0.5294], ["Si", 0.166, 0.166, 0.5293], ["Si", 0.3333, 0.4981, 0.529], ["Si", 0.5003, 0.8345, 0.5288], ["Si", 0.4994, 0.3326, 0.5289], ["Si", 0.6663, 0.6661, 0.5286], ["Si", 0.8333, 0.9999, 0.5286], ["Si", 0.6657, 0.1661, 0.5287], ["Si", 0.8334, 0.4996, 0.5285], ["Si", 0.0005, 0.8326, 0.529], ["Si", 0.0004, 0.3325, 0.5291], ["C", 0.1667, 0.5, 0.5155], ["C", 0.3333, 0.8333, 0.5155], ["C", 0.1667, 1.0, 0.5155], ["C", 0.3333, 0.3333, 0.5155], ["C", 0.5, 0.6667, 0.5155], ["C", 0.5, 0.1667, 0.5155], ["C", 0.6667, 0.5, 0.5155], ["C", 0.8333, 0.8333, 0.5155], ["C", 0.6667, 1.0, 0.5155], ["C", 0.8333, 0.3333, 0.5155], ["C", 0.0, 0.6667, 0.5155], ["C", 0.0, 0.1667, 0.5155], ["Si", 0.1667, 0.5, 0.4752], ["Si", 0.3333, 0.8333, 0.4752], ["Si", 0.1667, 1.0, 0.4752], ["Si", 0.3333, 0.3333, 0.4752], ["Si", 0.5, 0.6667, 0.4752], ["Si", 0.5, 0.1667, 0.4752], ["Si", 0.6667, 0.5, 0.4752], ["Si", 0.8333, 0.8333, 0.4752], ["Si", 0.6667, 1.0, 0.4752], ["Si", 0.8333, 0.3333, 0.4752], ["Si", 0.0, 0.6667, 0.4752], ["Si", 0.0, 0.1667, 0.4752], ["C", 0.1667, 0.6667, 0.4618], ["C", 0.3333, 0.0, 0.4618], ["C", 0.1667, 0.1667, 0.4618], ["C", 0.3333, 0.5, 0.4618], ["C", 0.5, 0.8333, 0.4618], ["C", 0.5, 0.3333, 0.4618], ["C", 0.6667, 0.6667, 0.4618], ["C", 0.8333, 0.0, 0.4618], ["C", 0.6667, 0.1667, 0.4618], ["C", 0.8333, 0.5, 0.4618], ["C", 0.0, 0.8333, 0.4618], ["C", 0.0, 0.3333, 0.4618], ["Si", 0.1667, 0.6667, 0.4217], ["Si", 0.3333, 0.0, 0.4217], ["Si", 0.1667, 0.1667, 0.4217], ["Si", 0.3333, 0.5, 0.4217], ["Si", 0.5, 0.8333, 0.4217], ["Si", 0.5, 0.3333, 0.4217], ["Si", 0.6667, 0.6667, 0.4217], ["Si", 0.8333, 0.0, 0.4217], ["Si", 0.6667, 0.1667, 0.4217], ["Si", 0.8333, 0.5, 0.4217], ["Si", 0.0, 0.8333, 0.4217], ["Si", 0.0, 0.3333, 0.4217], ["C", 1.0, 0.5, 0.4085], ["C", 0.1667, 0.8333, 0.4085], ["C", 0.0, 0.0, 0.4085], ["C", 0.1667, 0.3333, 0.4085], ["C", 0.3333, 0.6667, 0.4085], ["C", 0.3333, 0.1667, 0.4085], ["C", 0.5, 0.5, 0.4085], ["C", 0.6667, 0.8333, 0.4085], ["C", 0.5, 1.0, 0.4085], ["C", 0.6667, 0.3333, 0.4085], ["C", 0.8333, 0.6667, 0.4085], ["C", 0.8333, 0.1667, 0.4085], ["Si", 1.0, 0.5, 0.3683], ["Si", 0.1667, 0.8333, 0.3683], ["Si", 0.0, 0.0, 0.3683], ["Si", 0.1667, 0.3333, 0.3683], ["Si", 0.3333, 0.6667, 0.3683], ["Si", 0.3333, 0.1667, 0.3683], ["Si", 0.5, 0.5, 0.3683], ["Si", 0.6667, 0.8333, 0.3683], ["Si", 0.5, 1.0, 0.3683], ["Si", 0.6667, 0.3333, 0.3683], ["Si", 0.8333, 0.6667, 0.3683], ["Si", 0.8333, 0.1667, 0.3683], ["C", 0.1667, 0.6667, 0.3549], ["C", 0.3333, 0.0, 0.3549], ["C", 0.1667, 0.1667, 0.3549], ["C", 0.3333, 0.5, 0.3549], ["C", 0.5, 0.8333, 0.3549], ["C", 0.5, 0.3333, 0.3549], ["C", 0.6667, 0.6667, 0.3549], ["C", 0.8333, 0.0, 0.3549], ["C", 0.6667, 0.1667, 0.3549], ["C", 0.8333, 0.5, 0.3549], ["C", 0.0, 0.8333, 0.3549], ["C", 0.0, 0.3333, 0.3549], ["H", 0.1667, 0.6667, 0.3321], ["H", 0.3333, 0.0, 0.3321], ["H", 0.1667, 0.1667, 0.3321], ["H", 0.3333, 0.5, 0.3321], ["H", 0.5, 0.8333, 0.3321], ["H", 0.5, 0.3333, 0.3321], ["H", 0.6667, 0.6667, 0.3321], ["H", 0.8333, 0.0, 0.3321], ["H", 0.6667, 0.1667, 0.3321], ["H", 0.8333, 0.5, 0.3321], ["H", 0.0, 0.8333, 0.3321], ["H", 0.0, 0.3333, 0.3321], ["Si", 0.997, 0.5013, 0.0005], ["Si", 0.1672, 0.8317, 0.9993], ["Si", 0.0084, 0.0059, 0.998], ["Si", 0.1672, 0.3366, 0.0018], ["Si", 0.3282, 0.6613, 0.9985], ["Si", 0.3327, 0.168, 0.9989], ["Si", 0.4975, 0.5025, 0.0007], ["Si", 0.6675, 0.8347, 0.9999], ["Si", 0.5018, 0.0016, 0.0005], ["Si", 0.661, 0.3292, 0.9993], ["Si", 0.8261, 0.6686, 0.9983], ["Si", 0.8358, 0.1683, 0.0006], ["C", 0.1657, 0.665, 0.0132], ["C", 0.3346, 0.0018, 0.0128], ["C", 0.1678, 0.1678, 0.0138], ["C", 0.3343, 0.503, 0.0142], ["C", 0.4976, 0.8317, 0.0121], ["C", 0.4982, 0.3353, 0.0124], ["C", 0.664, 0.6681, 0.0136], ["C", 0.8367, 0.9995, 0.0127], ["C", 0.6661, 0.167, 0.014], ["C", 0.8292, 0.501, 0.0123], ["C", 0.9986, 0.8339, 0.0115], ["C", 0.9997, 0.3369, 0.0139], ["Si", 0.1668, 0.6661, 0.0533], ["Si", 0.3337, 0.0006, 0.0531], ["Si", 0.1665, 0.166, 0.0535], ["Si", 0.3337, 0.5011, 0.0538], ["Si", 0.4991, 0.8324, 0.0531], ["Si", 0.4993, 0.3334, 0.0531], ["Si", 0.6664, 0.667, 0.0536], ["Si", 0.8345, 0.9994, 0.0531], ["Si", 0.6664, 0.1668, 0.0536], ["Si", 0.8324, 0.5002, 0.053], ["Si", 0.9993, 0.8335, 0.0526], ["Si", 0.9998, 0.3342, 0.0537], ["C", 0.1667, 0.5, 0.0668], ["C", 0.3333, 0.8333, 0.0668], ["C", 0.1667, 1.0, 0.0668], ["C", 0.3333, 0.3333, 0.0668], ["C", 0.5, 0.6667, 0.0668], ["C", 0.5, 0.1667, 0.0668], ["C", 0.6667, 0.5, 0.0668], ["C", 0.8333, 0.8333, 0.0668], ["C", 0.6667, 1.0, 0.0668], ["C", 0.8333, 0.3333, 0.0668], ["C", 0.0, 0.6667, 0.0668], ["C", 0.0, 0.1667, 0.0668], ["Si", 0.1667, 0.5, 0.107], ["Si", 0.3333, 0.8333, 0.107], ["Si", 0.1667, 1.0, 0.107], ["Si", 0.3333, 0.3333, 0.107], ["Si", 0.5, 0.6667, 0.107], ["Si", 0.5, 0.1667, 0.107], ["Si", 0.6667, 0.5, 0.107], ["Si", 0.8333, 0.8333, 0.107], ["Si", 0.6667, 1.0, 0.107], ["Si", 0.8333, 0.3333, 0.107], ["Si", 0.0, 0.6667, 0.107], ["Si", 0.0, 0.1667, 0.107], ["C", 0.1667, 0.6667, 0.1204], ["C", 0.3333, 0.0, 0.1204], ["C", 0.1667, 0.1667, 0.1204], ["C", 0.3333, 0.5, 0.1204], ["C", 0.5, 0.8333, 0.1204], ["C", 0.5, 0.3333, 0.1204], ["C", 0.6667, 0.6667, 0.1204], ["C", 0.8333, 0.0, 0.1204], ["C", 0.6667, 0.1667, 0.1204], ["C", 0.8333, 0.5, 0.1204], ["C", 0.0, 0.8333, 0.1204], ["C", 0.0, 0.3333, 0.1204], ["Si", 0.1667, 0.6667, 0.1605], ["Si", 0.3333, 0.0, 0.1605], ["Si", 0.1667, 0.1667, 0.1605], ["Si", 0.3333, 0.5, 0.1605], ["Si", 0.5, 0.8333, 0.1605], ["Si", 0.5, 0.3333, 0.1605], ["Si", 0.6667, 0.6667, 0.1605], ["Si", 0.8333, 0.0, 0.1605], ["Si", 0.6667, 0.1667, 0.1605], ["Si", 0.8333, 0.5, 0.1605], ["Si", 0.0, 0.8333, 0.1605], ["Si", 0.0, 0.3333, 0.1605], ["C", 1.0, 0.5, 0.1737], ["C", 0.1667, 0.8333, 0.1737], ["C", 0.0, 0.0, 0.1737], ["C", 0.1667, 0.3333, 0.1737], ["C", 0.3333, 0.6667, 0.1737], ["C", 0.3333, 0.1667, 0.1737], ["C", 0.5, 0.5, 0.1737], ["C", 0.6667, 0.8333, 0.1737], ["C", 0.5, 1.0, 0.1737], ["C", 0.6667, 0.3333, 0.1737], ["C", 0.8333, 0.6667, 0.1737], ["C", 0.8333, 0.1667, 0.1737], ["Si", 1.0, 0.5, 0.214], ["Si", 0.1667, 0.8333, 0.214], ["Si", 0.0, 0.0, 0.214], ["Si", 0.1667, 0.3333, 0.214], ["Si", 0.3333, 0.6667, 0.214], ["Si", 0.3333, 0.1667, 0.214], ["Si", 0.5, 0.5, 0.214], ["Si", 0.6667, 0.8333, 0.214], ["Si", 0.5, 1.0, 0.214], ["Si", 0.6667, 0.3333, 0.214], ["Si", 0.8333, 0.6667, 0.214], ["Si", 0.8333, 0.1667, 0.214], ["C", 0.1667, 0.6667, 0.2274], ["C", 0.3333, 0.0, 0.2274], ["C", 0.1667, 0.1667, 0.2274], ["C", 0.3333, 0.5, 0.2274], ["C", 0.5, 0.8333, 0.2274], ["C", 0.5, 0.3333, 0.2274], ["C", 0.6667, 0.6667, 0.2274], ["C", 0.8333, 0.0, 0.2274], ["C", 0.6667, 0.1667, 0.2274], ["C", 0.8333, 0.5, 0.2274], ["C", 0.0, 0.8333, 0.2274], ["C", 0.0, 0.3333, 0.2274], ["H", 0.1667, 0.6667, 0.2501], ["H", 0.3333, 0.0, 0.2501], ["H", 0.1667, 0.1667, 0.2501], ["H", 0.3333, 0.5, 0.2501], ["H", 0.5, 0.8333, 0.2501], ["H", 0.5, 0.3333, 0.2501], ["H", 0.6667, 0.6667, 0.2501], ["H", 0.8333, 0.0, 0.2501], ["H", 0.6667, 0.1667, 0.2501], ["H", 0.8333, 0.5, 0.2501], ["H", 0.0, 0.8333, 0.2501], ["H", 0.0, 0.3333, 0.2501], ["Si", 0.5953, 0.1066, 0.7392], ["Al", 0.9148, 0.8089, 0.8439], ["N", 0.5759, 0.6482, 0.9132], ["N", 0.433, 0.622, 0.865], ["Al", 0.4896, 0.8308, 0.9484], ["Al", 0.3357, 0.0145, 0.6382], ["O", 0.4333, 0.0485, 0.8168], ["N", 0.2693, 0.2052, 0.7254], ["O", 0.3047, 0.7356, 0.7657], ["Al", 0.0533, 0.5034, 0.7965], ["N", 0.6384, 0.1782, 0.9122], ["Si", 0.8014, 0.1489, 0.7899], ["N", 0.8805, 0.0859, 0.7681], ["N", 0.6366, 0.1272, 0.7764], ["N", 0.9063, 0.9141, 0.7222], ["N", 0.6881, 0.496, 0.6719], ["Al", 0.6578, 0.0265, 0.8987], ["Al", 0.5176, 0.5031, 0.6855], ["Si", 0.2555, 0.8392, 0.7499], ["N", 0.9275, 0.8039, 0.6693], ["O", 0.4226, 0.8426, 0.6907], ["N", 0.1702, 0.3261, 0.6218], ["N", 0.5123, 0.3393, 0.8981], ["Al", 0.5481, 0.9741, 0.8113], ["Al", 0.5476, 0.6564, 0.8299], ["N", 0.8168, 0.1605, 0.6188], ["Al", 0.5383, 0.2135, 0.7963], ["Al", 0.1935, 0.9761, 0.9447], ["Si", 0.2611, 0.1536, 0.6889], ["O", 0.9895, 0.5194, 0.9646], ["Si", 0.1862, 0.2103, 0.9489], ["O", 0.6655, 0.8322, 0.6173], ["O", 0.522, 0.0021, 0.9646], ["Al", 0.3372, 0.6489, 0.6838], ["Al", 0.998, 0.3289, 0.6299], ["Si", 0.2761, 0.3878, 0.7275], ["Si", 0.6494, 0.6677, 0.9473], ["N", 0.0324, 0.0307, 0.9586], ["N", 0.6155, 0.275, 0.7273], ["Si", 0.0244, 0.4525, 0.69], ["Si", 0.7335, 0.4926, 0.8364], ["Al", 0.5189, 0.672, 0.6342], ["Al", 0.1535, 0.6647, 0.9458], ["Si", 0.0937, 0.636, 0.6414], ["Al", 0.4688, 0.3018, 0.7378], ["O", 0.464, 0.4673, 0.7229], ["O", 0.7382, 0.7961, 0.83], ["N", 0.6827, 0.1967, 0.6687], ["N", 0.5057, 0.0258, 0.6213], ["Al", 0.1544, 0.3014, 0.6708], ["O", 0.804, 0.0314, 0.9149], ["N", 0.017, 0.4999, 0.6175], ["Al", 0.6948, 0.1754, 0.9491], ["Al", 0.1173, 0.0821, 0.8303], ["O", 0.6073, 0.5286, 0.8487], ["N", 0.1337, 0.8913, 0.7651], ["O", 0.3114, 0.8488, 0.8596], ["Al", 0.8143, 0.1646, 0.6889], ["Si", 0.9315, 0.9546, 0.6873], ["N", 0.1354, 0.6878, 0.9081], ["N", 0.4725, 0.8523, 0.9104], ["N", 0.4094, 0.9939, 0.7359], ["Al", 0.308, 0.1941, 0.8904], ["N", 0.4216, 0.2558, 0.775], ["N", 0.6646, 0.8278, 0.9617], ["O", 0.1602, 0.5835, 0.8251], ["N", 0.2245, 0.3976, 0.7604], ["N", 0.0922, 0.8901, 0.8239], ["Al", 0.7715, 0.9408, 0.7439], ["Al", 0.2783, 0.9789, 0.8408], ["O", 0.859, 0.6414, 0.8213], ["N", 0.9768, 0.5829, 0.7742], ["O", 0.4983, 0.5253, 0.9641], ["N", 0.5203, 0.6756, 0.6743], ["Al", 0.2269, 0.0975, 0.7674], ["O", 0.8033, 0.4525, 0.8639], ["O", 0.944, 0.0112, 0.8474], ["Al", 0.8826, 0.499, 0.7411], ["N", 0.6746, 0.3376, 0.6188], ["N", 0.8276, 0.6507, 0.6193], ["N", 0.6593, 0.3187, 0.9624], ["N", 0.9643, 0.9614, 0.619], ["N", 0.1708, 0.7965, 0.7166], ["Si", 0.6627, 0.1786, 0.6338], ["N", 0.3507, 0.3293, 0.6716], ["Al", 0.3369, 0.3638, 0.7884], ["N", 0.2677, 0.1357, 0.8544], ["N", 0.8577, 0.6286, 0.7206], ["Si", 0.3309, 0.9257, 0.7025], ["Al", 0.0201, 0.7502, 0.7954], ["Al", 0.6112, 0.8831, 0.6909], ["Al", 0.8514, 0.0168, 0.948], ["Al", 0.3003, 0.8595, 0.8981], ["N", 0.3056, 0.0331, 0.9121], ["O", 0.2298, 0.6378, 0.6563], ["N", 0.1361, 0.8125, 0.6247], ["N", 0.3213, 0.1645, 0.9617], ["O", 0.4535, 0.5457, 0.7987], ["N", 0.471, 0.7816, 0.8151], ["N", 0.325, 0.1554, 0.6187], ["N", 0.9874, 0.3084, 0.6684], ["Al", 0.6908, 0.3512, 0.8937], ["Al", 0.7062, 0.3376, 0.6931], ["O", 0.3796, 0.6674, 0.6151], ["N", 0.1728, 0.8244, 0.9639], ["N", 0.9858, 0.5777, 0.6717], ["Si", 0.966, 0.816, 0.6337], ["N", 0.1851, 0.3455, 0.9666], ["Si", 0.5362, 0.7591, 0.8892], ["Al", 0.3231, 0.699, 0.842], ["Si", 0.8708, 0.6356, 0.6851], ["N", 0.6896, 0.0364, 0.7192], ["N", 0.7889, 0.6482, 0.9614], ["N", 0.7937, 0.9833, 0.6722], ["Al", 0.9592, 0.6269, 0.8918], ["Al", 0.0065, 0.8138, 0.7308], ["Al", 0.4733, 0.2032, 0.9301], ["O", 0.6642, 0.3579, 0.8155], ["N", 0.3249, 0.0395, 0.6778], ["Al", 0.0567, 0.2374, 0.7752], ["O", 0.8288, 0.493, 0.915], ["N", 0.8892, 0.3738, 0.7139], ["O", 0.6043, 0.7958, 0.7568], ["N", 0.8357, 0.16, 0.9655], ["Al", 0.4518, 0.7093, 0.7785], ["N", 0.091, 0.1075, 0.6783], ["O", 0.9147, 0.746, 0.8775], ["Al", 0.815, 0.4959, 0.9512], ["Al", 0.3249, 0.4772, 0.943], ["Si", 0.7705, 0.9576, 0.8425], ["N", 0.3236, 0.6546, 0.9598], ["Al", 0.5165, 0.5048, 0.8836], ["N", 0.1648, 0.1832, 0.7965], ["Al", 0.3393, 0.3184, 0.6323], ["Si", 0.6839, 0.4909, 0.6336], ["N", 0.2121, 0.4654, 0.7008], ["N", 0.7394, 0.0689, 0.8219], ["Al", 0.8188, 0.992, 0.6333], ["N", 0.2519, 0.2971, 0.9174], ["N", 0.5217, 0.4974, 0.6211], ["O", 0.9575, 0.3138, 0.7949], ["N", 0.6525, 0.9102, 0.8697]]}, "definitions": "The barrier for holes is the channel's valence edge less the insulator's, and that for electrons is the insulator's conduction edge less the channel's. By our own rule, the glass's valence edge passes over one filled level for every 20 anions, which in oxides usually puts it 0.2 to 0.7 eV under the highest, and with nitrogen can put it further. Its conduction edge passes over up to as many empty levels that are spread over fewer than ten atoms.", "run_times": ["r²SCAN and HSE06 on the channel's crystal (8 atoms): 8 s on 16 vCPUs (Intel Xeon).", "melt, quench and vibrations of the glass with PET-MAD, 6 runs (133 atoms): 2,437 to 2,670 s each on 4 vCPUs (AMD EPYC).", "r²SCAN relaxation of the glass in the DFT code, 6 runs (133 atoms): 77 to 305 s each on 16 vCPUs (AMD EPYC, Intel Xeon).", "levels of the glass in the DFT code, once with HSE06 and twice with dielectric-dependent PBE0, 6 runs (133 atoms): 147 to 272 s each on 16 vCPUs (AMD EPYC, Intel Xeon).", "melt and quench of the insulator on the channel with PET-MAD, 10 runs (310 atoms): 825 to 1,618 s each on 16 vCPUs (AMD EPYC, Intel Xeon).", "r²SCAN relaxation of the stack in the DFT code, 10 runs (406 atoms): 157 to 269 s each on 16 vCPUs (AMD EPYC, Intel Xeon)."]}